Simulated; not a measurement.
{"formula": "Ce", "space_group": "Cmcm", "property": "magnetic moments under pressure", "method": {"name": "r²SCAN, from cells of slightly less and more volume with the shape and atoms relaxed, at 0 K", "program": "dft", "known_error": "In our tests of r²SCAN on three strongly magnetic metals, the net moment's fall with pressure was within 12% of the measured one in two of them, but three times too small in YFe₂, and in 29 crystals whose d ln m/d ln V was 1 or more, another meta-GGA found no magnetic order in half, and typically differed by a factor of two in the rest."}, "notes": ["The remaining notes are on the crystal's structure and ground state.", "r²SCAN leaves the 4f electron of trivalent Ce at the Fermi level, which can make an insulator a metal. A partly filled 4f shell has several states in r²SCAN, and a calculation can end in one that is up to 0.1 eV per atom above the lowest."], "caution": "Some of these results are doubtful; see the notes after them.", "structure": {"cell": {"a": 3.149, "b": 6.187, "c": 5.207}, "sites": [["Ce", "4c", 0, 0.0963, 0.25]], "relaxed_in": "r²SCAN", "starting_structure": "a calculated one from the Materials Project"}, "values": {"log_moment_slope_with_log_volume": 16.3, "hydrostatic_bulk_modulus_GPa": 41.5}, "measured": ["Measured on Ce (Fm-3m): bulk modulus 20.8 GPa (298 K).", "Measured on Ce (γ, Fm-3m): bulk modulus 21.5 GPa (298 K).", "Measured on Ce (Fm-3m): bulk modulus 18.18 GPa (single crystal, ultrasonic pulse-echo overlap)."], "ground_state": {"method": "r²SCAN", "program": "dft", "energy_above_hull_meV_per_atom": 26, "magnetic_order": "ferromagnetic", "kind_of_order_is_decided_in_this_method": false}, "notes_on_the_results": {"notes": ["With 2% less and more volume (steps of 0.02 in ln V), and the shape and atoms relaxed, in the same magnetic order, the pressure changes by +0.88 and −0.78 GPa, which is a bulk modulus of 41.5 GPa. Each 1% of volume changes a by 0.48%, b by 0.34% and c by 0.18%.", "The integral of the spin density's size, which is 0.14 μB per atom, changes by −34.40% when squeezed and by +30.89% when stretched, so d ln m/d ln V is 16.32. The net moment changes by −0.047 and +0.043 μB per formula unit.", "Its elastic constants give a hydrostatic bulk modulus of 43.9 GPa instead, so the modulus and any slopes are rough.", "The remaining notes are on the crystal's structure and ground state.", "Another structure of this formula, a measured one (COD 9010987) in space group Fm-3m, lies 25 meV per atom below the crystal.", "The magnetic order is undecided, since no order with opposed spins was tried. DFT often gives a metal weak moments that the real one lacks, so this one's may not be real."]}, "run_times": {"this_property": ["r²SCAN relaxation in a fixed cell, 8 runs (2 atoms, 4,860 k-points, spin-polarised): from 45 s (1 step) to 90 s (3 steps) on 16 vCPUs (AMD EPYC), summing to 9.0 min."]}}